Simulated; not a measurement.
{"formula": "Rh2MoO6", "space_group": "P4_2/mnm", "property": "surface energy and work function", "of": {"face": "(0 0 1)", "termination": "half a plane of MoO2, with 2 O at 1.42 Å beneath it as cut"}, "method": {"name": "r²SCAN on a slab", "program": "dft", "known_error": "In our r²SCAN tests, work functions were 0.2 eV too low on average and up to 0.7 (37 faces of 16 crystals), and five elements' mean surface energies within 21% of measurement; compounds' are untested."}, "notes": ["The surface stress is rough: in our test on one face of a metal, it went from 0.8 to 1.9 N/m with the mesh and the thickness.", "The cut leaves half of one plane on each side, and a face that ends in a whole plane can have very different values.", "The cut breaks 9.4 Mo–O (1.91 Å) and 9.4 Rh–O (2.00 Å) bonds per nm², for the two new faces together.", "The slab is bare and stoichiometric. A learned potential (PET-OMat) chose its cut and starting positions, from which r²SCAN relaxed it. A reconstruction may have been missed, and no other thickness was tried."], "caution": "Some of these results are doubtful; see the notes after them.", "values": {"surface_energy_J_per_m2": 1.73, "work_function_eV": 6.03, "tensile_surface_stress_averaged_over_directions_N_per_m": -1.8, "outer_atoms_move_out_from_slab_middle_A": {"Mo": -0.33, "O": {"least": 0.14, "greatest": 1.0}}}, "structure": {"cell": {"a": 4.61, "c": 9.07}, "sites": [["Rh", "4e", 0, 0, 0.3314], ["Mo", "2a", 0, 0, 0], ["O", "4f", 0.3019, 0.3019, 0], ["O", "8j", 0.3033, 0.3033, 0.3435]], "relaxed_in": "r²SCAN", "starting_structure": "a measured one from the Crystallography Open Database", "slab": {"atoms": 72, "thickness_A": 18.1, "surface_cell": {"a": 4.61, "b": 9.22, "gamma": 90.0}}}, "ground_state": {"method": "r²SCAN", "program": "dft", "energy_above_hull_meV_per_atom": 0, "magnetic_order": "none"}, "notes_on_the_results": {"notes": ["Relaxing moves O atoms by up to 1.7 Å, so the values are of a face that has rearranged, and may no longer end as it was cut.", "Another cut of this face gives 1.6 J/m²."]}, "run_times": {"this_property": ["The learned potential PET-OMat, first guess at the structure, which DFT may not use (18 atoms): 11 s on 4 vCPUs (Intel Xeon).", "The learned potential PET-OMat, screening and relaxations of candidate slabs, 4 runs: from 98 s (at most 112 atoms, 1 face) to 5.2 min (at most 112 atoms, 12 faces) on 16 vCPUs, summing to 12 min.", "r²SCAN relaxation in a fixed cell, 5 runs (cell with vacuum): from 26 s (36 atoms, 64 k-points, 6 steps) to 6.4 min (72 atoms, 32 k-points, 10 steps) on 16 vCPUs, summing to 14 min.", "r²SCAN single point, 9 runs: from 16 s (18 atoms, 1,152 k-points) to 6.8 min (72 atoms, 72 k-points, cell with vacuum) on 16 vCPUs, summing to 15 min.", "Together these used 11 vCPU-hours.", "These runs were for 5 cuts of its faces together."]}}